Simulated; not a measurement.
{"formula": "ScMgGa2", "space_group": "P4/mmm", "property": "surface energy and work function", "of": {"face": "(1 1 0)", "termination": "half a plane of Ga, with ScMg at 1.49 Å beneath it as cut"}, "method": {"name": "r²SCAN on a slab", "program": "dft", "known_error": "In our r²SCAN tests, work functions were 0.2 eV too low on average and up to 0.7 (37 faces of 16 crystals), and five elements' mean surface energies within 21% of measurement; compounds' are untested."}, "notes": ["The surface stress is rough: in our test on one face of a metal, it went from 0.8 to 1.9 N/m with the mesh and the thickness.", "The cut leaves half of one plane on each side, and a face that ends in a whole plane can have very different values.", "The cut breaks 16.6 Mg–Ga (2.92 Å), 16.6 Sc–Ga (2.92 Å), 8.3 Ga–Ga (2.98 Å) and 8.3 Sc–Mg (2.98 Å) bonds per nm², for the two new faces together.", "The slab is bare and stoichiometric. A learned potential (PET-OMat) chose its cut and starting positions, from which r²SCAN relaxed it. A reconstruction may have been missed, and no other thickness was tried."], "structure": {"cell": {"a": 4.221, "c": 4.028}, "sites": [["Sc", "1a", 0, 0, 0], ["Mg", "1c", 0.5, 0.5, 0], ["Ga", "2e", 0, 0.5, 0.5]], "relaxed_in": "r²SCAN", "starting_structure": "a calculated one from the Alexandria database", "slab": {"atoms": 40, "thickness_A": 14.9, "surface_cell": {"a": 5.97, "b": 8.06, "gamma": 90.0}}}, "values": {"surface_energy_J_per_m2": 1.3, "work_function_eV": 4.12, "tensile_surface_stress_averaged_over_directions_N_per_m": 0.4, "outer_atoms_move_out_from_slab_middle_A": {"Ga": -0.33}}, "ground_state": {"method": "r²SCAN", "program": "dft", "energy_above_hull_meV_per_atom": 0, "magnetic_order": "none"}, "notes_on_the_results": {"notes": ["Another cut of this face gives 1.48 J/m², as the mean of its two sides."]}, "run_times": {"this_property": ["The learned potential PET-OMat, first guess at the structure, which DFT may not use (4 atoms): 9 s on 4 vCPUs (AMD EPYC).", "The learned potential PET-OMat, screening and relaxations of candidate slabs, 3 runs (at most 112 atoms): from 22 s (1 face) to 85 s (13 faces) on 16 vCPUs (Intel Xeon), summing to 2.2 min.", "r²SCAN relaxation in a fixed cell, 5 runs (cell with vacuum): from 14 s (16 atoms, 81 k-points, 4 steps) to 44 s (32 atoms, 49 k-points, 5 steps) on 16 vCPUs, summing to 2.4 min.", "r²SCAN single point, 4 runs (cell with vacuum): from 47 s (16 atoms, 182 k-points) to 86 s (40 atoms, 70 k-points) on 16 vCPUs (Intel Xeon), summing to 4.6 min.", "r²SCAN single point, 6 runs: from 19 s (4 atoms, 2,873 k-points) to 80 s (8 atoms, 1,540 k-points) on 4 vCPUs (Intel Xeon), summing to 4.5 min.", "Together these used 2.8 vCPU-hours.", "These runs were for 5 cuts of its faces together."]}}